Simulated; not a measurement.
{"formula": "CaMg2Zn3", "space_group": "P6_3/mmc", "property": "optical response and colour of a metal", "method": {"name": "r²SCAN", "program": "dft", "known_error": "In our tests on 21 metals, its reflectance near 633 nm missed the measured one by 4 percentage points in the median, but by 19 to 28 in copper, TiN and AuAl₂, and in an earlier test by 38 in VN."}, "notes": ["The spectrum is that of independent particles, without local fields or spin–orbit coupling. The free electrons' damping isn't calculated, but taken as 0.1 eV. The transitions between bands are smeared by 0.1 eV, and their lifetimes, which would smooth peaks and dips, are left out.", "A reflectance is a flat surface's at normal incidence, and the colour is that of its mirror reflection in daylight. They and ε are means over polarisations. The film is free-standing and has that mean ε, and the sunlight is AM1.5G. The sphere is far smaller than the wavelength, and a value for a range is a mean over photon energy.", "The lowest plasmon is taken as the first energy at which ε₁ rises through zero with an ε₂ under 2, or under 5 if that zero is sharp. The strongest peak of energy loss can lie far higher. Over 8 eV ε₁ often grazes zero, so the plasmon can be many eV wide, and another zero could have counted. Its energy hasn't been tested against measurement."], "values": {"unscreened_plasma_energy_of_free_electrons_eV": 5.27, "least_unscreened_plasma_energy_over_polarisations_eV": 5.05, "polarisation_of_plasmon_and_onset": "none, as they are those of the mean ε", "lowest_plasmon_eV": 11.32, "interband_onset_eV": null, "reflectance_percent": {"450 nm": 77, "550 nm": 77, "633 nm": 78, "650 nm": 78}, "permittivity_at_633_nm": {"ε1": -24, "ε2": 21}, "interband_ε2": {"0.5 eV": 98, "0.75 eV": 81, "1 eV": 53, "1.25 eV": 39, "1.5 eV": 32, "2 eV": 19, "3 eV": 6.8, "5 eV": 3.5}, "plasmonic_quality_−ε1/ε2_at_633_nm": 1.1, "colour_CIELAB": {"L*": 90, "a*": 0, "b*": 0, "C*": 0}, "sunlight_absorbed_by_an_opaque_piece_percent": 23, "daylight_through_a_10_nm_film_percent": 19, "width_of_hyperbolic_range_eV": 0.0, "absorption_of_a_small_sphere_in_water_um2_per_um3": {"400 to 700 nm": 11, "700 to 1350 nm": 3.0}, "mean_interband_ε2_from_800_to_2500_nm": 58}, "structure": {"cell": {"a": 4.662, "c": 12.734}, "sites": [["Ca", "2b", 0, 0, 0.25], ["Mg", "4f", "1/3", "2/3", 0.0745], ["Zn", "2a", 0, 0, 0], ["Zn", "4f", "1/3", "2/3", 0.6442]], "relaxed_in": "r²SCAN", "starting_structure": "a calculated one from the Alexandria database"}, "ground_state": {"method": "r²SCAN", "program": "dft", "energy_above_hull_meV_per_atom": 64, "magnetic_order": "none"}, "notes_on_the_results": {"notes": ["The free electrons' plasma energy is 5.27 eV (5.4 across c and 5.1 along c). With the transitions between bands, the lowest plasmon lies at 11.32 eV, where the mean ε₁ rises through zero and ε₂, with the free electrons' part, is 0.48.", "The mean ε₂ of the transitions between bands is already over 1 at 0.3 eV, the lowest energy that is looked at, so no onset is given. A clear window, in which it stays under 1 just above the plasmon, is looked for only where the plasmon lies under 5 eV.", "At 633 nm, depending on the polarisation, it reflects 81% across c and 73% along c, a contrast of 7 points by the unrounded values.", "The absorption of a small sphere of it in water has no strong, clear peak between 0.5 and 5 eV, but rises to 153 μm² per μm³ by 5 eV. The sphere's plasmon needs ε₁ near −3.5 and a small ε₂."]}, "run_times": {"this_property": ["r²SCAN single point with independent-particle optics (12 atoms, 400 k-points, 147 bands, k·p interpolation between the k-points): 1.8 min on 4 vCPUs (AMD EPYC)."]}}